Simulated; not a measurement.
{"formula": "Ba2Zn2AsPO", "space_group": "Cm", "property": "lattice thermal conductivity", "of": {"temperature_K": 300}, "method": {"name": "the phonons' Boltzmann equation with three-phonon, four-phonon and isotope scattering, and wave-like tunnelling between branches, on forces from r²SCAN", "program": "The DFT code, phono3py 4.13 and FourPhonon 1.3, with our own scripts for the force constants", "known_error": "In our test of r²SCAN near 300 K on 44 crystals that are bonded in three dimensions, it lay typically 13% above single crystals' measured values and 50% above polycrystals', and one in ten was off by a factor of 2."}, "notes": ["As and P are ordered here on sites with like surroundings, over which a real sample may mix them at random. The conductivity is the ordered model's. Scattering by disorder is left out, so the disordered alloy's may be several times lower, above all where it mixes unlike masses.", "The conductivity is a mean over directions, for the perfect lattice as it is at 0 K, whether or not that survives to this temperature.", "The force constants were fitted to the forces in 206 randomly displaced supercells, with Born charges found by perturbation theory with r²SCAN.", "The strongest bonds set the cubic forces' share, which says little of a loosely held atom.", "The carriers' medians are weighted by the heat that each mode carries, and that of the free path needn't be the product of the other two. These medians follow whichever modes still carry the heat, so more scattering can raise them.", "Branches are counted from the lowest at each wavevector.", "The phonons' mesh has 1,530 wavevectors, and a listed mode's share of the heat is that of all its equivalent wavevectors together. The modes nearest Γ also stand for the longer waves that the mesh misses, so their shares, and those of the lowest frequencies, depend on the mesh.", "Tunnelling between branches is in the conductivity, and is left out of the shares of the heat and of the medians.", "An element's sites are numbered in the order in which the structure lists them.", "Wavevectors q are in the reciprocal axes of the conventional cell.", "The remaining notes are on the crystal's structure and ground state.", "The gap of an oxide of Zn, Cd, In or tetravalent Sn in r²SCAN is often half the real one."], "values": {"conductivity_W_per_m_K": 2.4, "conductivity_by_axis_W_per_m_K": {"a": 2.5, "b": 3.0, "c": 2.0}, "principal_conductivities_W_per_m_K": [1.8, 2.5, 3.0], "isotopically_pure_conductivity_W_per_m_K": 2.5, "conductivity_in_100_nm_grains_W_per_m_K": 1.7, "conductivity_by_axis_within_one_100_nm_grain_W_per_m_K": {"a": 1.7, "b": 2.2, "c": 1.4}, "frequency_below_which_heat_is_carried_in_100_nm_grains_cm-1": {"50%": 51, "90%": 111}, "percent_of_heat_by_the_lowest_three_branches_in_100_nm_grains": 72, "lattice_thermal_diffusivity_mm2_per_s": 1.4, "isochoric_heat_capacity_MJ_per_m3_K": 1.76, "heat_carriers": {"median_free_path_nm": 33, "median_speed_km_per_s": 2.2, "median_lifetime_ps": 12, "percent_of_heat_capacity_that_carries_half_the_heat": 0.73}, "frequency_below_which_heat_is_carried_cm-1": {"50%": 42, "90%": 97}, "percent_of_heat_by_frequency_cm-1": {"0 to 20": 13, "20 to 40": 35, "40 to 60": 25, "60 to 80": 12, "80 to 100": 5, "100 to 120": 4, "120 to 140": 2, "over 140": 4}, "percent_of_heat_by_branch": {"1": 23, "2": 29, "3": 28, "4": 3, "5": 4, "6": 2, "7 to 21": 10}, "modes_that_carry_the_most_heat": [{"branch": 3, "at": "q = (0, 1/17, 0)", "equivalent_wavevectors": 2, "frequency_cm-1": 23, "speed_km_per_s": 4.7, "lifetime_ps": 60, "percent_of_heat": 3.1}, {"branch": 1, "at": "q = (0, 1/17, 1/9)", "equivalent_wavevectors": 4, "frequency_cm-1": 16, "speed_km_per_s": 2.1, "lifetime_ps": 100, "percent_of_heat": 2.1}, {"branch": 3, "at": "q = (1/5, 0, 0)", "equivalent_wavevectors": 2, "frequency_cm-1": 29, "speed_km_per_s": 4.4, "lifetime_ps": 36, "percent_of_heat": 2.1}, {"branch": 3, "at": "q = (1/5, 0, −1/9)", "equivalent_wavevectors": 2, "frequency_cm-1": 27, "speed_km_per_s": 4.4, "lifetime_ps": 37, "percent_of_heat": 2.1}, {"branch": 3, "at": "q = (1/5, 1/17, −1/9)", "equivalent_wavevectors": 4, "frequency_cm-1": 32, "speed_km_per_s": 4.0, "lifetime_ps": 26, "percent_of_heat": 2.0}, {"branch": 3, "at": "q = (0, 0, 1/9)", "equivalent_wavevectors": 2, "frequency_cm-1": 22, "speed_km_per_s": 3.7, "lifetime_ps": 46, "percent_of_heat": 1.8}, {"branch": 3, "at": "q = (1/5, 1/17, 0)", "equivalent_wavevectors": 4, "frequency_cm-1": 36, "speed_km_per_s": 4.3, "lifetime_ps": 20, "percent_of_heat": 1.8}, {"branch": 2, "at": "q = (0, 1/17, 1/9)", "equivalent_wavevectors": 4, "frequency_cm-1": 19, "speed_km_per_s": 2.6, "lifetime_ps": 51, "percent_of_heat": 1.6}], "heat_capacity_weighted_anharmonic_linewidth_percent_of_frequency": 3.1, "cubic_forces_at_classical_thermal_displacements_percent_of_harmonic": 23, "four_phonon_percent_of_heat_carrying_phonons_scattering": 7, "tunnelling_percent_of_conductivity": 5}, "structure": {"cell": {"a": 12.127, "b": 4.076, "c": 7.43, "beta": 122.44}, "sites": [["Ba", "2a", 0, 0, 0], ["Ba", "2a", 0.0906, 0, 0.5762], ["Zn", "2a", 0.3505, 0, 0.1974], ["Zn", "2a", 0.7364, 0, 0.3608], ["As", "2a", 0.355, 0, 0.5588], ["P", "2a", 0.7386, 0, 0.023], ["O", "2a", 0.5437, 0, 0.2831]], "relaxed_in": "r²SCAN", "starting_structure": "a calculated one from the Open Quantum Materials Database"}, "ground_state": {"method": "r²SCAN", "program": "dft", "energy_above_hull_meV_per_atom": 37, "magnetic_order": "none"}, "notes_on_the_results": {"notes": ["The direction of the lowest principal value lies 2° from the normal to a and b.", "The conductivity would be 8% higher without four-phonon scattering, and 1% lower in the relaxation-time approximation.", "Our own correction for the longest sound waves, which phono3py's mesh samples poorly, gives 12% of the conductivity.", "The grains' walls are taken to scatter every phonon. The conductivity in grains includes 0.13 W/(m K) of tunnelling, which was calculated again with the walls' scattering added to the modes' widths. The values by axis within one grain include tunnelling.", "Tunnelling isn't calculated again for the mean values without four-phonon scattering and with one isotope of each element, but is held at 0.12 W/(m K).", "By the fitted force constants, the lowest optical mode at Γ is 60 cm⁻¹, moving the atoms mostly along b, with 99% of its kinetic energy on Ba (57% on Ba2 and 42% on Ba1); and the lowest mode of the waves that double the cell, at q = (0, 0, 1/2), is 39 cm⁻¹, moving the atoms mostly along b, with 66% of its kinetic energy on Ba (44% on Ba2 and 22% on Ba1) and 20% on Zn. Under 40 cm⁻¹ the fit can be off by tens of cm⁻¹, and can hide a weak instability. A mode can be low because its atoms are heavy, so these shares needn't show which atom is held most loosely.", "A separate calculation of its harmonic spectrum, by frozen waves, found no imaginary mode at its own wavevectors."]}, "run_times": {"this_property": ["Drawing of randomly displaced supercells: 1 s on 4 vCPUs (Intel Xeon).", "r²SCAN single point, 174 runs: from 9 s (21 atoms, 12 k-points) to 35 s (28 atoms, 12 k-points) on 4 vCPUs (AMD EPYC), summing to 60 min.", "r²SCAN single point, 36 runs: from 7 s to 16 s (both of those: 35 atoms, 12 k-points) on 16 vCPUs, summing to 6.0 min.", "r²SCAN DFPT permittivity and Born charges with their ground state (7 atoms, 144 k-points, 735-point k-mesh for the density and further k-points of its own for the field's response): 88 s on 16 vCPUs (AMD EPYC).", "phono3py and FourPhonon, phonon Boltzmann transport with three-phonon scattering and randomly sampled four-phonon processes, after a fit of force constants to given forces (7 atoms, 1,530 three-phonon q-points): 5.8 min on 16 vCPUs (Intel Xeon).", "Together these used 7.5 vCPU-hours."]}}